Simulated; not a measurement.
{"film": "amorphous ZrO₂", "guest": "Os", "charge": "+3", "method": "Plane-wave PAW DFT in our DFT code, at Γ, in fixed periodic cells with one added atom of the guest. Many starts were proposed by a learned potential, and r²SCAN found every structure here, with a cutoff of 330 eV, coarse grids and a held total spin. Energies are single points at those structures, with a free spin and the program's search for lower electronic states, in r²SCAN, r²SCAN+rVV10 and PBEsol at 570 eV, and in HSE06 and DD-PBE0 at 510 eV. (The cutoffs are smooth, and the program's warnings quote their upper ends, 10% higher.) Another method may prefer another site, spin or path than r²SCAN's. DD-PBE0 is PBE0 with 1/ε∞ of exact exchange, here 0.22. A full shell with a wide gap was tested for a magnetic state only in r²SCAN. There is no spin–orbit coupling, and no thermal or zero-point term. A cell's highest filled and lowest empty Kohn–Sham levels are given where they lie at the guest, shifted for its images, which can put them outside the gap.", "cells": "The film is modelled by 6 periodic cells, with no surface, which were chosen from 12 for a low energy and a wide gap. First the learned potential PET-MAD-S 1.6 quenched them from the melt at a median rate of about 70 K/ps, with springs to keep hot anions from pairing. r²SCAN, in an earlier build of our DFT code, then aged each by keeping whichever of over 100 local disturbances lowered it, and r²SCAN+rVV10 relaxed it to zero stress. This record uses 3 of them.", "check_against_measurements": "This film and charge haven't been checked. In the method's main check, which it missed, singly charged ions' barriers in SiO₂ and As₂Se₃ were about a quarter too low. Six looser comparisons were from 56% too low to 31% too high, and four disputed or doubtful measurements were missed by factors of 2 to 9.", "known_errors": "Cells' barriers scatter by a median 21% of their mean. A missed chain leaves a barrier too high, and a missed site too low. Searched twice as hard from another seed, 11 barriers under 2.8 eV moved by a mean of 7% (37% at worst). Higher ones are usually too high: 11 moved by a mean of 12% (39% at worst), mostly downwards. The RPA, at r²SCAN's structures, differed from 113 full shells' barriers by a mean of 4%, and VASP's r²SCAN from 14 barriers by 1%. In cells four times as large, 9 barriers at charge +1 moved by a mean of 1.4%, and 3 other saddles weren't found again. Real films have rarer and deeper traps, and other defects, than a few small cells do.", "film_alone": {"atoms_in_a_cell": {"O": 72, "Zr": 36}, "density_g_per_cm3": 5.51, "r²SCAN_permittivity_at_Γ_as_a_median_of_three_cells": {"static": 21.48, "optical": 4.61}, "gap_at_Γ_eV": {"r²SCAN": 4.1, "r²SCAN+rVV10": 4.09, "PBEsol": 3.59, "HSE06": 5.17, "DD-PBE0": 5.66}}, "definitions": "A cell's barrier is the highest top on the lowest chain of hops found that takes the guest from its lowest site to a site at least 10 Å away, and counts from the lowest site. The search, in r²SCAN, pulled the guest from the low sites in many directions, ran elastic bands between some of them, converged the saddles that mattered, and relaxed to both sides of each. The other methods were run only at the first site and r²SCAN's one or two highest tops, so they can miss their own highest. It's that atom's own barrier, with no field and no other defect. The charge is the whole cell's, and the barrier has no correction for its images. The film's strain energy is that of its atoms as they stand, with the guest taken away, over the untouched film. Its lasting change compares the last site with the first, each emptied and relaxed. Two of the film's atoms count as bonded up to 0.33 Å over their covalent radii's sum, unless both are Si, Ge, B or P and they share two or more N, O or C neighbours. A bond is listed as broken or made only if their distance also changes by over 0.5 Å, and a metal's contacts with metals, Si or Ge aren't listed.", "this_charge's_mean_energy_over_the_stablest_at_mid-gap_eV": {"r²SCAN": 0.0, "HSE06": 0.0}, "mean_barrier_eV": {"r²SCAN": 4.0, "r²SCAN+rVV10": 4.01, "PBEsol": 3.65, "HSE06": 4.08, "DD-PBE0": 4.07}, "methods_spread_percent_of_r²SCAN's": 11, "methods_agree_on_the_cells'_order": true, "rates": {"about": "log₁₀ of the rate a second of such a move, from each method's mean barrier, with an assumed prefactor of 10¹³ a second, no field, and the film and the charge unchanged. An error of 0.2 eV is 1.5 powers of ten at 400 °C.", "100 °C": {"r²SCAN": -41.0, "r²SCAN+rVV10": -41.2, "PBEsol": -36.3, "HSE06": -42.1, "DD-PBE0": -42.0, "r²SCAN's_slowest_and_fastest_cells": [-44.8, -36.9]}, "400 °C": {"r²SCAN": -16.9, "r²SCAN+rVV10": -17.0, "PBEsol": -14.3, "HSE06": -17.5, "DD-PBE0": -17.5, "r²SCAN's_slowest_and_fastest_cells": [-19.1, -14.7]}}, "by_cell": {"cell 1": {"search": "11 paths that a learned potential proposed, 346 pulls and 16 bands met 234 sites and 50 converged saddles, in 14,968 force calls, of which the last 4,966 gained little or nothing.", "barrier_eV": {"r²SCAN": 3.7, "r²SCAN+rVV10": 3.69, "PBEsol": 3.43, "HSE06": 3.88, "DD-PBE0": 3.85}, "r²SCAN": {"lowest_site": {"film's_bonds_changed": {"broken": {"Zr–O": 8}, "made": {"Zr–O": 9}}, "neighbours_Å": "O 1.96, O 2.07, O 2.07, O 2.09, O 2.12, O 2.14", "guest's_Bader_charge_e": 1.6, "cell's_moment_μB": 1.0, "guest's_Hirshfeld_moment_μB": 0.75, "highest_filled_level": {"over_the_film's_valence_edge_eV": 1.29, "share_on_the_guest": 0.57}, "lowest_empty_level": {"over_the_film's_valence_edge_eV": 2.51, "share_on_the_guest": 0.61}, "film's_strain_energy_eV": 5.56, "atoms_within_3.6_Å_of_the_guest_xyz": "O -0.76 0.36 -1.77; O -1.59 1.02 0.85; O 0.55 1.95 -0.45; O 0.24 -0.46 2.02; O 1.75 -1.05 -0.55; O -0.58 -2.04 0.31; Zr -1.95 -0.82 1.69; Zr 2.30 1.85 0.48; O -0.13 -2.18 -2.40; Zr -0.46 2.43 -2.22; O 1.55 0.38 -2.93; O 3.07 0.30 1.67; Zr 1.24 -3.06 -1.23; Zr -1.97 -2.69 -1.21"}, "highest_top": {"distance_from_the_lowest_site_Å": 7.8, "film's_bonds_changed_since_then": {"broken": {"Zr–O": 9}, "made": {"Zr–O": 9}}, "neighbours_Å": "O 1.83, O 1.86, O 1.93, O 2.01, O 2.55", "guest's_Bader_charge_e": 1.48, "cell's_moment_μB": 1.0, "guest's_Hirshfeld_moment_μB": 0.69, "highest_filled_level": {"over_the_film's_valence_edge_eV": 0.64, "share_on_the_guest": 0.52}, "lowest_empty_level": {"over_the_film's_valence_edge_eV": 1.49, "share_on_the_guest": 0.5}, "film's_strain_energy_eV": 6.28, "atoms_within_3.6_Å_of_the_guest_xyz": "O -0.26 -1.81 -0.07; O -1.71 0.35 0.65; O 1.36 0.52 -1.26; O 0.29 1.73 0.98; O -1.01 1.88 -1.40; Zr 2.36 1.23 0.41; Zr -0.21 0.33 -2.67; O -0.14 -1.15 2.84; Zr 1.40 -2.58 -1.11; Zr -1.98 2.42 0.58; O 3.01 -1.23 -0.04; Zr -0.19 -2.88 1.79; O 2.42 0.09 2.39; O 0.69 -1.63 -2.92"}, "hops": [{"top_eV": 1.48, "neighbours_at_the_top_Å": "O 1.95, O 2.02, O 2.03, O 2.08, O 2.19, O 2.24", "next_site_eV": 0.62, "neighbours_there_Å": "O 2.00, O 2.02, O 2.06, O 2.09, O 2.10, O 2.13", "guest_moves_Å": 0.6, "film's_largest_move_Å": 1.9, "lesser_sites_passed": 3}, {"top_eV": 3.47, "neighbours_at_the_top_Å": "O 1.81, O 1.97, O 2.02, O 2.11, O 2.50", "next_site_eV": 2.69, "neighbours_there_Å": "O 1.90, O 2.01, O 2.04, O 2.09, O 2.14, O 2.22, Zr 2.62", "guest_moves_Å": 3.4, "film's_largest_move_Å": 0.8, "lesser_sites_passed": 6}, {"top_eV": 3.63, "neighbours_at_the_top_Å": "O 1.93, O 1.96, O 1.99, O 2.10, O 2.22, Zr 2.69", "next_site_eV": 1.78, "neighbours_there_Å": "O 1.93, O 1.97, O 2.03, O 2.05, O 2.10, Zr 2.65", "guest_moves_Å": 3.0, "film's_largest_move_Å": 1.1, "lesser_sites_passed": 3}, {"top_eV": 3.62, "neighbours_at_the_top_Å": "O 1.90, O 1.99, O 2.04, O 2.04, O 2.61, O 2.66", "next_site_eV": 1.81, "neighbours_there_Å": "O 1.99, O 2.02, O 2.02, O 2.04, O 2.08, O 2.16, Zr 2.65", "guest_moves_Å": 1.9, "film's_largest_move_Å": 0.3, "lesser_sites_passed": 1}, {"top_eV": 3.7, "neighbours_at_the_top_Å": "O 1.83, O 1.86, O 1.93, O 2.01, O 2.55", "next_site_eV": 2.09, "neighbours_there_Å": "O 1.90, O 1.95, O 2.05, O 2.15, O 2.18, O 2.19", "guest_moves_Å": 2.6, "film's_largest_move_Å": 2.1, "lesser_sites_passed": 6}, {"top_eV": 2.93, "top_is": "a site with next to no barrier beside it", "neighbours_at_the_top_Å": "O 1.88, O 1.96, O 1.98, O 2.08, O 2.17, Zr 2.70", "next_site_eV": 2.93, "neighbours_there_Å": "O 1.88, O 1.96, O 1.98, O 2.08, O 2.17, Zr 2.70", "guest_moves_Å": 1.8, "film's_largest_move_Å": 0.8, "lesser_sites_passed": 2}], "film's_bonds_changed_at_the_end": {"broken": {"Zr–O": 11}, "made": {"Zr–O": 9}}, "lasting_change_in_the_film_eV": -1.02}}, "cell 2": {"search": "15 paths that a learned potential proposed, 194 pulls and 16 bands met 185 sites and 54 converged saddles, in 11,399 force calls, of which the last 5,059 gained little or nothing.", "barrier_eV": {"r²SCAN": 4.28, "r²SCAN+rVV10": 4.32, "PBEsol": 3.87, "HSE06": 4.35, "DD-PBE0": 4.34}, "r²SCAN": {"lowest_site": {"film's_bonds_changed": {"broken": {"Zr–O": 2}, "made": {"Zr–O": 2}}, "neighbours_Å": "O 2.02, O 2.02, O 2.09, O 2.10, O 2.12, O 2.15", "guest's_Bader_charge_e": 1.58, "cell's_moment_μB": 1.0, "guest's_Hirshfeld_moment_μB": 0.75, "highest_filled_level": {"over_the_film's_valence_edge_eV": 1.73, "share_on_the_guest": 0.64}, "lowest_empty_level": {"over_the_film's_valence_edge_eV": 2.79, "share_on_the_guest": 0.61}, "film's_strain_energy_eV": 4.14, "atoms_within_3.6_Å_of_the_guest_xyz": "O 0.77 -0.21 1.86; O -1.33 1.51 0.19; O -1.55 -0.91 1.06; O 1.91 0.87 -0.18; O -0.09 0.51 -2.05; O 1.07 -1.72 -0.70; Zr -0.29 -1.56 -2.52; O 0.17 2.90 -1.23; Zr 1.80 1.74 -2.09; Zr -2.52 1.00 1.82; Zr 3.09 -0.96 -0.60; Zr 2.31 1.29 1.99; Zr -0.30 -1.39 3.16; Zr -1.61 2.18 -2.20; O 2.58 -0.06 -2.48; O 0.28 -3.03 1.90; O -2.31 -0.86 -2.60"}, "highest_top": {"distance_from_the_lowest_site_Å": 4.2, "film's_bonds_changed_since_then": {"broken": {"Zr–O": 2}, "made": {"Zr–O": 2}}, "neighbours_Å": "O 1.99, O 2.01, O 2.01, O 2.08, O 2.25, Zr 2.56, O 2.60, Zr 2.61", "guest's_Bader_charge_e": 1.46, "cell's_moment_μB": 1.0, "guest's_Hirshfeld_moment_μB": 0.73, "highest_filled_level": {"over_the_film's_valence_edge_eV": 0.7, "share_on_the_guest": 0.52}, "lowest_empty_level": {"over_the_film's_valence_edge_eV": 2.3, "share_on_the_guest": 0.5}, "film's_strain_energy_eV": 5.8, "atoms_within_3.6_Å_of_the_guest_xyz": "O 0.49 0.81 1.74; O 0.59 -0.17 -1.91; O -0.68 -1.86 -0.37; O -0.91 1.87 -0.04; O -1.62 -0.48 1.50; Zr 0.29 -1.44 2.10; O 1.56 -1.98 0.62; Zr -1.30 1.06 -2.00; O -2.71 -0.41 -1.52; Zr -2.73 -1.80 -0.04; Zr -1.12 2.34 2.04; O 2.91 1.40 -0.87; Zr 0.80 -3.19 -1.02; O 3.09 0.13 1.76; O 1.41 3.25 0.50; Zr 2.65 0.14 -2.42"}, "hops": [{"top_eV": 2.51, "neighbours_at_the_top_Å": "O 1.83, O 1.88, O 1.92, O 2.16", "next_site_eV": 1.01, "neighbours_there_Å": "O 1.95, O 2.03, O 2.08, O 2.09, O 2.15, O 2.22", "guest_moves_Å": 2.7, "film's_largest_move_Å": 2.0, "lesser_sites_passed": 2}, {"top_eV": 4.28, "neighbours_at_the_top_Å": "O 1.99, O 2.01, O 2.01, O 2.08, O 2.25, Zr 2.56, O 2.60, Zr 2.61", "next_site_eV": 2.18, "neighbours_there_Å": "O 1.99, O 2.05, O 2.05, O 2.06, O 2.15, O 2.17, Zr 2.57", "guest_moves_Å": 3.2, "film's_largest_move_Å": 2.0, "lesser_sites_passed": 7}, {"top_eV": 3.91, "neighbours_at_the_top_Å": "O 2.01, O 2.02, O 2.03, O 2.07, O 2.08, O 2.32, Zr 2.68, O 2.70", "next_site_eV": 2.09, "neighbours_there_Å": "O 1.84, O 1.94, O 2.01, O 2.06, O 2.15, Zr 2.67", "guest_moves_Å": 2.0, "film's_largest_move_Å": 0.9, "lesser_sites_passed": 2}, {"top_eV": 3.05, "neighbours_at_the_top_Å": "O 1.91, O 1.99, O 2.04, O 2.05, O 2.05, O 2.69", "next_site_eV": 2.01, "neighbours_there_Å": "O 2.00, O 2.02, O 2.04, O 2.06, O 2.07, O 2.11", "guest_moves_Å": 1.5, "film's_largest_move_Å": 0.9, "lesser_sites_passed": 1}, {"top_eV": 3.32, "neighbours_at_the_top_Å": "O 1.96, O 1.98, O 1.99, O 2.01, O 2.11, O 2.55, Zr 2.68", "next_site_eV": 2.25, "neighbours_there_Å": "O 2.04, O 2.04, O 2.04, O 2.06, O 2.06, O 2.07, Zr 2.75", "guest_moves_Å": 1.2, "film's_largest_move_Å": 0.7, "lesser_sites_passed": 1}, {"top_eV": 3.58, "neighbours_at_the_top_Å": "O 1.92, O 2.00, O 2.02, O 2.12, O 2.19, Zr 2.65, O 2.70", "next_site_eV": 2.71, "neighbours_there_Å": "O 1.95, O 1.95, O 2.05, O 2.08, O 2.10, Zr 2.68", "guest_moves_Å": 1.1, "film's_largest_move_Å": 0.9}], "film's_bonds_changed_at_the_end": {"broken": {"Zr–O": 4}, "made": {"Zr–O": 3}}, "lasting_change_in_the_film_eV": 0.0}}, "cell 3": {"search": "21 paths that a learned potential proposed, 617 pulls and 37 bands met 371 sites and 112 converged saddles, in 27,982 force calls, of which the last 5,266 gained little or nothing. It had gone on from a lower site that was found after it first ended.", "barrier_eV": {"r²SCAN": 4.01, "r²SCAN+rVV10": 4.01, "PBEsol": 3.65, "HSE06": 4.03, "DD-PBE0": 4.02}, "r²SCAN": {"lowest_site": {"film's_bonds_changed": {"broken": {"Zr–O": 19}, "made": {"Zr–O": 19}}, "neighbours_Å": "O 2.01, O 2.05, O 2.07, O 2.09, O 2.15, O 2.27", "guest's_Bader_charge_e": 1.6, "cell's_moment_μB": 1.0, "guest's_Hirshfeld_moment_μB": 0.78, "highest_filled_level": {"over_the_film's_valence_edge_eV": 1.61, "share_on_the_guest": 0.63}, "lowest_empty_level": {"over_the_film's_valence_edge_eV": 2.67, "share_on_the_guest": 0.65}, "film's_strain_energy_eV": 4.33, "atoms_within_3.6_Å_of_the_guest_xyz": "O 0.96 0.04 1.76; O -0.41 -0.03 -2.01; O 1.67 -0.94 -0.79; O -0.57 -1.84 0.82; O -1.60 0.64 1.29; O 0.40 2.15 -0.60; Zr -1.41 1.79 -1.80; Zr 0.62 -1.90 -2.30; Zr -0.27 1.33 2.93; Zr -2.36 -1.27 1.89; O -3.10 0.62 -1.39; Zr 0.88 -2.07 2.76"}, "highest_top": {"distance_from_the_lowest_site_Å": 9.1, "film's_bonds_changed_since_then": {"broken": {"Zr–O": 9}, "made": {"Zr–O": 6}}, "neighbours_Å": "O 1.93, O 2.07, O 2.13, O 2.19, O 2.23, O 2.32", "guest's_Bader_charge_e": 1.47, "cell's_moment_μB": 1.0, "guest's_Hirshfeld_moment_μB": 0.72, "highest_filled_level": {"over_the_film's_valence_edge_eV": 1.36, "share_on_the_guest": 0.61}, "lowest_empty_level": {"over_the_film's_valence_edge_eV": 2.35, "share_on_the_guest": 0.58}, "film's_strain_energy_eV": 6.56, "atoms_within_3.6_Å_of_the_guest_xyz": "O -0.71 -1.80 0.08; O 1.53 -0.87 1.10; O 0.58 1.01 -1.78; O -1.69 -0.04 -1.39; O 1.16 1.66 0.93; O -0.87 -0.22 2.14; O -1.42 2.41 -0.09; Zr 1.27 -2.68 0.17; Zr 1.14 0.52 2.75; Zr 0.51 2.91 -0.62; Zr -1.28 -2.15 -1.83; Zr -3.05 1.09 -0.32"}, "hops": [{"top_eV": 2.72, "neighbours_at_the_top_Å": "O 1.92, O 1.94, O 2.03, O 2.12, O 2.49", "next_site_eV": 1.02, "neighbours_there_Å": "O 2.00, O 2.01, O 2.06, O 2.09, O 2.16, O 2.21", "guest_moves_Å": 2.1, "film's_largest_move_Å": 2.1, "lesser_sites_passed": 2}, {"top_eV": 2.73, "neighbours_at_the_top_Å": "O 1.88, O 1.90, O 2.02, O 2.24, O 2.60, Zr 2.69", "next_site_eV": 1.61, "neighbours_there_Å": "O 1.84, O 2.03, O 2.04, O 2.06, O 2.16", "guest_moves_Å": 2.6, "film's_largest_move_Å": 1.1, "lesser_sites_passed": 4}, {"top_eV": 3.06, "neighbours_at_the_top_Å": "O 1.86, O 2.01, O 2.02, O 2.04, O 2.60", "next_site_eV": 2.22, "neighbours_there_Å": "O 1.94, O 1.96, O 2.02, O 2.06, O 2.17", "guest_moves_Å": 1.6, "film's_largest_move_Å": 0.5, "lesser_sites_passed": 1}, {"top_eV": 3.57, "neighbours_at_the_top_Å": "O 1.96, O 1.97, O 2.04, O 2.05, O 2.23", "next_site_eV": 1.61, "neighbours_there_Å": "O 2.02, O 2.03, O 2.04, O 2.10, O 2.13, O 2.22", "guest_moves_Å": 1.9, "film's_largest_move_Å": 1.0, "lesser_sites_passed": 2}, {"top_eV": 3.56, "top_is": "the highest point of a pull or a band, as no saddle converged", "neighbours_at_the_top_Å": "O 2.01, O 2.01, O 2.05, O 2.06, O 2.23, O 2.53", "next_site_eV": 2.44, "neighbours_there_Å": "O 1.99, O 2.06, O 2.06, O 2.13, O 2.14, O 2.26", "guest_moves_Å": 2.0, "film's_largest_move_Å": 1.5}, {"top_eV": 4.01, "neighbours_at_the_top_Å": "O 1.93, O 2.07, O 2.13, O 2.19, O 2.23, O 2.32", "next_site_eV": 1.58, "neighbours_there_Å": "O 1.97, O 2.01, O 2.01, O 2.06, O 2.13", "guest_moves_Å": 3.4, "film's_largest_move_Å": 1.5, "lesser_sites_passed": 6}], "film's_bonds_changed_at_the_end": {"broken": {"Zr–O": 5}, "made": {"Zr–O": 5}}, "lasting_change_in_the_film_eV": 1.41}}}, "doubts": ["Some of these results are doubtful; see the notes after them."], "notes_on_the_results": {"doubts": ["In cell 2 the guest leaves the film damaged, so a lower way probably exists, which may be a collective one.", "In cell 3 the guest leaves the film damaged, so a lower way probably exists, which may be a collective one."]}, "run_times": ["further relaxations at one charge, in r²SCAN at the searches' cutoff, in our DFT code, 3 runs (109 atoms): 150 to 180 s each on one H100.", "a stretch of the search for hops, in r²SCAN at the searches' cutoff, in our DFT code, 9 runs (109 atoms): 805 to 2,512 s each on one H100.", "searches for saddles and their ends with a learned potential, and not DFT, 8 runs (109 atoms): 294 to 795 s each on one shared H100.", "saddles from proposed paths, in r²SCAN at the searches' cutoff, in our DFT code, 4 runs (109 atoms): 501 to 857 s each on one H100.", "single points in r²SCAN, with the search for lower states, in our DFT code, 13 runs (108 to 109 atoms): 83 to 1,715 s each on 8 vCPUs (AMD EPYC 9755).", "single points in r²SCAN, then r²SCAN+rVV10, then PBEsol, with the search for lower states, in our DFT code, 7 runs (109 atoms): 265 to 715 s each on 8 vCPUs (AMD EPYC 9755).", "single points in HSE06, then DD-PBE0, with the search for lower states, in our DFT code, 5 runs (109 atoms): 27 to 61 s each on one H100.", "relaxations of the film with the guest taken out, in r²SCAN at the searches' cutoff, in our DFT code, 4 runs (108 atoms): 344 to 562 s each on 4 vCPUs (AMD EPYC 9755).", "bands that could complete a lower chain, in r²SCAN at the searches' cutoff, in our DFT code, 4 runs (109 atoms): 82 to 132 s each on one H100.", "single points in HSE06, then DD-PBE0, with the search for lower states, in our DFT code, 2 runs (109 atoms): 1,552 to 1,707 s each on 16 vCPUs (AMD EPYC 9755)."]}